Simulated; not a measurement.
{"formula": "Ra2Yb(BO3)2", "space_group": "C2/m", "property": "band gap", "method": {"name": "HSE06, without phonons or spin–orbit coupling, but for the values that name the coupling", "program": "dft", "known_error": "In our tests on two compounds of divalent ytterbium, HSE06's gap without spin–orbit coupling was 0.3 and 0.85 eV narrower than the measured one."}, "notes": ["The change that spin–orbit coupling makes to the gap is from HSE06 made self-consistent with it.", "HSE06 puts ytterbium's filled 4f levels too high, so a gap that starts from them is too narrow, and far too narrow with the coupling.", "Coordinates of k are in the reciprocal axes of the conventional cell.", "The remaining notes are on the crystal's structure and ground state.", "Nearly all the compounds of Ra from which the hull is built are copies of like elements' compounds, so a missing competing phase is likelier than usual.", "r²SCAN binds trivalent Yb too weakly, by about 0.6 eV for each Yb atom beyond its usual error, and divalent YbCl₂ by 0.4, in our tests against measurement."], "caution": "The crystal's structure or ground state is in some doubt; see the notes after the results.", "values": {"band_gap_eV": 1.64, "gap_type": "indirect, but nearly direct", "valence_top_at": "zone-boundary point k = (1, 0, −0.5)", "conduction_bottom_at": "Γ", "least_direct_gap_eV": 1.65, "least_direct_gap_at": "Γ", "band_gap_with_spin_orbit_eV": 1.06, "least_direct_gap_with_spin_orbit_eV": 1.08}, "structure": {"cell": {"a": 9.862, "b": 5.543, "c": 6.782, "beta": 119.33}, "sites": [["Ra", "4i", 0.2142, 0, 0.6828], ["Yb", "2a", 0, 0, 0], ["B", "4i", 0.4301, 0, 0.2386], ["O", "4i", 0.2748, 0, 0.1828], ["O", "8j", 0.0077, 0.2835, 0.2615]], "relaxed_in": "r²SCAN", "starting_structure": "a guess, made by putting other elements into another crystal's structure, with its cell estimated from like compounds, by learned potentials and a fit to DFT's volumes"}, "ground_state": {"method": "r²SCAN", "program": "dft", "energy_above_hull_meV_per_atom": 0, "band_gap_eV": 0.0, "band_gap_with_spin_orbit_eV": 0.0, "magnetic_order": "none"}, "notes_on_the_results": {"notes": ["The structure was relaxed as a metal's, since r²SCAN leaves it no gap.", "The remaining notes are on the crystal's structure and ground state.", "r²SCAN puts ytterbium's filled 4f states too high, which often closes a gap. In that functional the crystal's electrons nearly fill whole bands, so the real one may well be a semiconductor.", "Spin–orbit coupling takes the ground state's density of states at the Fermi level from 0.10 to 0.00 per eV per atom."]}, "run_times": {"this_property": ["HSE06 single point with band energies, 2 runs (11 atoms): 2.8 min (72 k-points, bands at 5 k-points) and 8.8 min (100 k-points, bands at 6 k-points) on 16 vCPUs.", "HSE06+SOC single point with band energies (11 atoms, 72 k-points, bands at 1 k-point): 2.1 h on 32 vCPUs (Intel Xeon).", "Together these used 70 vCPU-hours."]}}